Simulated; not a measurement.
{"formula": "Nb6NiRu", "space_group": "Pm-3", "property": "Mössbauer parameters", "of": {"nucleus": "99Ru"}, "method": {"name": "r²SCAN", "program": "dft", "known_error": "In our tests its isomer shifts missed 11 measured ones by 0.06 mm/s on average, of a range of 1.9."}, "notes": ["The parameters are for atoms at rest. Velocities are for the γ ray of 89.4 keV.", "The hyperfine field rests on the calculated magnetic order, leaves out its orbital and dipolar parts, which can be as large, and isn't given as a value. In our tests on two oxides, with parallel spins, it was 0.9 and 2.9 times the measured one.", "The isomer shift is against Ru metal, from the density at the nucleus by a straight line that is fitted to the measured shifts of 11 sites. Four of those are complex ions, which we calculated in salts of our own choice."], "caution": "The crystal's structure or ground state is in some doubt; see the notes after the results.", "structure": {"cell": {"a": 5.109}, "sites": [["Nb", "6f", 0.2506, 0, 0.5], ["Ni", "1a", 0, 0, 0], ["Ru", "1b", 0.5, 0.5, 0.5]], "relaxed_in": "r²SCAN", "starting_structure": "a calculated one, made by putting other elements into a structure from the Materials Project or the Crystallography Open Database and relaxing it with the learned potential PET-OMat"}, "values": {"sites": {"Ru": {"isomer_shift_mm_per_s": 0.2, "quadrupole_coupling_mm_per_s": 0, "contact_hyperfine_field_T": null}}}, "ground_state": {"method": "r²SCAN", "program": "dft", "energy_above_hull_meV_per_atom": 42, "magnetic_order": "ferromagnetic", "kind_of_order_is_decided_in_this_method": false}, "notes_on_the_results": {"notes": ["At Ru the calculation gives a contact hyperfine field of −0.3 T, counted as positive along the crystal's net spin moment.", "By Löwdin's projections, Ru's d orbitals hold 7.24 electrons. These counts move charge from anions to cations, so they compare only between sites with like neighbours, and to about 0.03 electron.", "The remaining notes are on the crystal's structure and ground state.", "The magnetic order is undecided, since the lowest states are too close to rank with confidence. DFT often gives a metal weak moments that the real one lacks, so this one's may not be real."]}, "run_times": {"this_property": ["r²SCAN single point with electric field gradients, 2 runs (8 atoms, spin-polarised): 39 s (1,458 k-points) and 79 s (3,456 k-points) on 16 vCPUs (AMD EPYC).", "r²SCAN single point (8 atoms, 686 k-points, spin-polarised): 90 s on 4 vCPUs (AMD EPYC).", "Together these used 37 vCPU-minutes."]}}